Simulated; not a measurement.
{"reaction": "Sn(OH) → Sn + OH", "what": "Loss of OH from hydroxotin as a radical, in the gas", "ligands": {"OH": "hydroxo"}, "about": "Each species is calculated as one uncharged molecule in vacuum, in its lowest form found, whatever its form in a real solid, liquid or vapour. Molecules are chosen to fill series, and some have never been made.", "series": ["Loss of OH from M(OH) as a radical, in the gas", "Loss of X from SnX as a radical, in the gas", "Loss of OH from Sn(OH)ₙ as a radical, in the gas"], "method": {"program": "The DFT code, in Gaussian basis sets, with all electrons and scalar relativity (X2C).", "structures": "Shapes, conformers and spins were searched with the learned potential OrbMol-v2. The lowest few of each spin were then relaxed in PBE0-D3(BJ), which also gave the harmonic vibrations. That used x2c-TZVPPall on C and H, and the energies' basis on other atoms.", "energies": "Single points on those structures, each with a search for lower electronic states, in x2c-TZVPPall (quadruple zeta from K on) with added diffuse functions, and with no counterpoise correction. Open shells are unrestricted, and so is a singlet where that lowers it. Each species has the spin that is lowest in ωB97M-V, which is the main method. ωB97M(2) is a double hybrid.", "CCSD(T)": "On restricted Hartree–Fock orbitals, in x2c-TZVPPall, plus MP2's change on going to x2c-QZVPPall with added diffuse functions. Hf to Hg instead have cc-pwCVTZ-PP and cc-pwCVQZ-PP, with core potentials. The valence is correlated, with any shells just under it, and the rest is frozen. It isn't extrapolated to a complete basis.", "thermal_terms": "An ideal gas at 1 bar, of rigid rotors with PBE0-D3(BJ)'s unscaled harmonic vibrations. The entropy of modes under about 100 cm⁻¹ is damped by Grimme's formula. Only one conformer counts, so entropies and free energies of floppy molecules are rough. All the methods share these terms, and the spin–orbit shift.", "charges_and_bond_orders": "Intrinsic charges and spin populations come from the DFT code's own form of intrinsic atomic orbitals, and bond orders are Wiberg–Mayer indices in similar orbitals.", "spin_orbit_coupling": "Only degenerate radicals' first-order lowering is counted, from their PBE0 orbitals, or for a free atom from the DFT code's built-in PBE atom."}, "check_against_measurements": "This reaction counts as unchecked, as the check had too few cases like it. On 36 measured main-group bond enthalpies (nearly all to H, halogens or alkyls, and none of them to Ga or In), ωB97M-V is off by a mean of 10 kJ/mol (3.1%), and passes the marks that were set beforehand.", "check_of_the_search": "Of 139 random reactions that were searched again, with 2.5 times the effort and other random starts, 0 of 263 species and 2 of 32 saddles came out over 4 kJ/mol lower. The largest fall in a barrier was 41 kJ/mol (13%). The reaction enthalpies moved by a mean of 0.1 kJ/mol (0.04%). That leaves out 1 whose repeat hadn't ended.", "doubts": ["Sn has a degenerate ground state, whose spin–orbit lowering (about 31 kJ/mol to first order) is treated only roughly, and may be missed in part or wholly. Every method shares that error."], "products_less_reactants": {"enthalpy_at_298_K_kJ_per_mol": {"ωB97M-V": 344.8, "PBE0-D3(BJ)": 337.9, "r²SCAN-D4": 345.9, "ωB97M(2)": 350.2, "CCSD(T)": 342.0}, "agreement": "The 5 values agree on its sign. They span 12 kJ/mol, or 4% of ωB97M-V's.", "its_parts_kJ_per_mol": {"ωB97M-V electronic energy": 380.2, "spin–orbit shift": -31.5, "PBE0-D3(BJ) zero-point energy": -8.7, "heating to 298 K": 4.8}, "PBE0-D3(BJ)_entropy_at_298_K_J_per_mol_K": 92, "ωB97M-V_Gibbs_energy_at_1_bar_kJ_per_mol": {"298 K": 317, "500 K": 298, "700 K": 279}, "D3(BJ)_dispersion's_part_of_PBE0's_value_kJ_per_mol": 2.6}, "the_broken_bond_in_PBE0-D3(BJ)": {"ligand": "OH", "distances_Å": {"Sn–O": 1.985}, "bond_order": 0.94, "relaxed_force_constant_N_per_m": 295, "ligand's_intrinsic_charge_e": -0.47, "ligand's_Bader_charge_e": -0.65, "electronic_energy_to_part_the_unrelaxed_fragments_kJ_per_mol": 373, "their_relaxation_afterwards_kJ_per_mol": {"the rest": 0, "the ligand": 0}}, "ceilings_on_the_rate": {"method": "A rough ceiling, as no path was searched: the equilibrium constant, times the rate at which the two products would rejoin if every collision of hard spheres 5 Å across did so, and at most kT/h. A barrier to rejoining, a change of spin or the need to line up makes the real rate lower, perhaps by powers of ten. It's the forward rate alone, in the high-pressure limit, so a small molecule at a reactor's pressure can be far slower, and a surface far faster. The rates aren't checked against measurements, and an error of 10 kJ/mol changes one 8-fold at 300 °C. The methods share their entropies, whose error can be tenfold too, and isn't in the spread.", "200 °C": {"log10_of_the_rate_per_s": {"ωB97M-V": -23.2, "PBE0-D3(BJ)": -22.5, "r²SCAN-D4": -23.3, "ωB97M(2)": -23.8, "CCSD(T)": -22.9}, "spread_across_methods_in_powers_of_ten": 1.4, "in_ωB97M-V": {"set_by": "the products' parting", "ΔH_kJ_per_mol": 346, "log10_of_the_prefactor_of_exp(−ΔH/RT)_per_s": 15.0}}, "300 °C": {"log10_of_the_rate_per_s": {"ωB97M-V": -16.6, "PBE0-D3(BJ)": -16.0, "r²SCAN-D4": -16.7, "ωB97M(2)": -17.1, "CCSD(T)": -16.3}, "spread_across_methods_in_powers_of_ten": 1.1, "in_ωB97M-V": {"set_by": "the products' parting", "ΔH_kJ_per_mol": 347, "log10_of_the_prefactor_of_exp(−ΔH/RT)_per_s": 15.1}}, "400 °C": {"log10_of_the_rate_per_s": {"ωB97M-V": -11.9, "PBE0-D3(BJ)": -11.4, "r²SCAN-D4": -12.0, "ωB97M(2)": -12.3, "CCSD(T)": -11.7}, "spread_across_methods_in_powers_of_ten": 1.0, "in_ωB97M-V": {"set_by": "the products' parting", "ΔH_kJ_per_mol": 348, "log10_of_the_prefactor_of_exp(−ΔH/RT)_per_s": 15.1}}}, "species": [{"species": "Sn(OH)", "name": "hydroxotin", "formula": "HOSn", "spin": "doublet", "⟨S²⟩_in_ωB97M-V": 0.753, "spins_tried": ["doublet", "quartet"], "starts_relaxed": {"by the learned potential": 18, "by DFT, until clearly higher": 6}, "in_PBE0-D3(BJ)": {"bonds_to_the_centre": [{"ligand": "OH", "count": 1, "distances_Å": {"Sn–O": 1.985}, "bond_order": 0.94, "relaxed_force_constant_N_per_m": 295, "ligand's_intrinsic_charge_e": -0.47}], "centre's_charge_e": {"intrinsic": 0.47, "Bader": 0.65}, "centre's_intrinsic_spin_population": 0.98, "dipole_moment_D": 1.52, "highest_filled_level_eV": -4.66, "orbital_gap_eV": 2.07, "zero_point_energy_kJ_per_mol": 31.2, "entropy_at_298_K_J_per_mol_K": 260, "strongest_harmonic_infrared_bands_[cm⁻¹,km/mol]": [[593, 124], [727, 56], [3894, 86]], "atoms_Å": "Sn 0.000 0.000 0.000; O -0.585 0.883 -1.679; H -0.469 1.835 -1.704"}}, {"species": "Sn", "name": "tin atom", "formula": "Sn", "spin": "triplet", "⟨S²⟩_in_ωB97M-V": 2.003, "spins_tried": ["singlet", "triplet"], "electronic_energies_of_other_low_spins_over_this_one_kJ_per_mol": {"broken-symmetry singlet (a mixture of spins, with ⟨S²⟩ = 1.01 in ωB97M-V)": {"ωB97M-V": 21.4, "PBE0-D3(BJ)": 25.5, "r²SCAN-D4": 20.5, "ωB97M(2)": 26.9}}, "in_PBE0-D3(BJ)": {"centre's_intrinsic_spin_population": 2.0, "dipole_moment_D": 0.0, "highest_filled_level_eV": -5.04, "orbital_gap_eV": 1.82, "zero_point_energy_kJ_per_mol": 0.0, "entropy_at_298_K_J_per_mol_K": 168, "atoms_Å": "Sn 0.000 0.000 0.000"}}, {"species": "OH", "name": "hydroxyl radical", "formula": "HO", "smiles": "[OH]", "spin": "doublet", "⟨S²⟩_in_ωB97M-V": 0.753}], "run_times": ["search over shapes, conformers and spins, with the learned potential OrbMol-v2, 2 runs (2 to 3 atoms): 12 to 14 s each on 4 vCPUs (AMD EPYC, Intel Xeon).", "PBE0-D3(BJ) relaxations and vibrations, in the DFT code, 3 runs (1 to 3 atoms): 5 to 158 s each on 4 vCPUs (AMD EPYC).", "single points in four functionals, with PBE0's charges and bond orders, in the DFT code, 4 runs (1 to 3 atoms): 8 to 60 s each on 4 vCPUs (AMD EPYC).", "PBE0 single points without and with spin–orbit coupling, in the DFT code, 3 runs (1 to 3 atoms): 4 to 19 s each on 4 vCPUs (AMD EPYC).", "CCSD(T) in a triple-zeta basis, and MP2 in a quadruple-zeta one, in the DFT code, 3 runs (1 to 3 atoms): 3 to 28 s each on 4 vCPUs (AMD EPYC).", "PBE0-D3(BJ) single points of the two unrelaxed fragments, in the DFT code (1 atoms): 6 s on 4 vCPUs (AMD EPYC)."]}